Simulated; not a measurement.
{"series": "Crystals in Pnma with 4 Pd and 4 X in the primitive cell: Hall coefficients", "what_changes": "the element X, and at times its site or the structure's type", "about": "These values are gathered from the members' own records, and the series may have further members that aren't given here. A pair of members is compared in the methods that have both. The methods disagree on it if two put it in opposite orders, each by more than any stated margin, and it's otherwise too close to tell if one is within that margin. Signs are counted likewise. A percentage is null where the mean size is within the margin. Agreement between methods doesn't show that they're right.", "quantities": [{"quantity": "the mean weak-field Hall coefficient at 295 K, for equal mean free paths, in 1e-10 m³/C", "methods_and_checks": ["Plane-wave PAW DFT, on perfect crystals at zero pressure, some of which may really be disordered, or stable only at another pressure or temperature. The main method is r²SCAN. Every method takes the main one's 0 K lattice. The transport is semiclassical, and the scattering isn't calculated: all states are assumed to have equal paths. The mean is a third of the Hall tensor's trace, and is negative for electrons. Our Hall coefficients missed their lab check, which was fixed beforehand for equal paths. In 15 nonmagnetic compounds at room temperature, two of them silicides and none an aluminide, the main method's differed from the measured ones by a median 59%, with one sign wrong, and 5 of 14 elements' signs were wrong too. For equal times the compounds' differed by 57%, with no sign wrong. With the phonons' own scattering they differed by 39%, with no sign wrong, in the 14 that gave a value. Most of the measurements are of films or were read off figures, and three doubtful ones were left out. Other studies of three of our worst misses, which we looked for only afterwards, differ from those used by up to tenfold and lie nearer to ours, so these figures may overstate our errors up to twofold."], "members": [{"member": "PdSi (Pnma)", "note": "In r²SCAN its bands' parts of the mean Hall coefficient for equal paths nearly cancel, so unequal scattering could change even its sign.", "r²SCAN": -0.971, "PBEsol": -0.97, "LAK": -0.979, "HSE06": -1.06, "r²SCAN with spin–orbit coupling": -0.946}, {"member": "PdGe (Pnma)", "note": "For a field along at least one axis, the Hall coefficient's sign depends on the scattering. In r²SCAN its bands' parts of the mean Hall coefficient for equal paths nearly cancel, so unequal scattering could change even its sign.", "r²SCAN": -1.2, "PBEsol": -1.19, "LAK": -1.21, "HSE06": -1.27, "r²SCAN with spin–orbit coupling": -1.18}, {"member": "PdSn (Pnma)", "note": "For a field along at least one axis, the Hall coefficient's sign depends on the scattering.", "r²SCAN": -1.52, "PBEsol": -1.51, "LAK": -1.55, "HSE06": -1.58, "r²SCAN with spin–orbit coupling": -1.54}], "agreement": {"margin": 0.05, "all methods": {"on_each_member's_sign": {"agree": 3, "disagree": 0}, "on_each_pair's_order": {"agree": 3, "disagree": 0}}, "PBEsol against r²SCAN": {"on_each_member's_sign": {"agree": 3, "disagree": 0}, "on_each_pair's_order": {"agree": 3, "disagree": 0}, "mean_difference": 0.007, "mean_absolute_difference_as_percent_of_the_mean_size": 0.6, "mean_absolute_difference_in_changes_between_members_as_percent_of_their_mean_size": 1.6}, "LAK against r²SCAN": {"on_each_member's_sign": {"agree": 3, "disagree": 0}, "on_each_pair's_order": {"agree": 3, "disagree": 0}, "mean_difference": -0.016, "mean_absolute_difference_as_percent_of_the_mean_size": 1.3, "mean_absolute_difference_in_changes_between_members_as_percent_of_their_mean_size": 4.0}, "HSE06 against r²SCAN": {"on_each_member's_sign": {"agree": 3, "disagree": 0}, "on_each_pair's_order": {"agree": 3, "disagree": 0}, "mean_difference": -0.073, "mean_absolute_difference_as_percent_of_the_mean_size": 5.9, "mean_absolute_difference_in_changes_between_members_as_percent_of_their_mean_size": 5.3}, "r²SCAN with spin–orbit coupling against r²SCAN": {"on_each_member's_sign": {"agree": 3, "disagree": 0}, "on_each_pair's_order": {"agree": 3, "disagree": 0}, "mean_difference": 0.00833, "mean_absolute_difference_as_percent_of_the_mean_size": 1.8, "mean_absolute_difference_in_changes_between_members_as_percent_of_their_mean_size": 8.2}}}, {"quantity": "the mean weak-field Hall coefficient at 295 K, for equal relaxation times, in 1e-10 m³/C", "methods_and_checks": ["Plane-wave PAW DFT, on perfect crystals at zero pressure, some of which may really be disordered, or stable only at another pressure or temperature. The main method is r²SCAN. Every method takes the main one's 0 K lattice. The transport is semiclassical, and the scattering isn't calculated: all states are assumed to have equal times. The mean is a third of the Hall tensor's trace, and is negative for electrons. Our Hall coefficients missed their lab check, which was fixed beforehand for equal paths. In 15 nonmagnetic compounds at room temperature, two of them silicides and none an aluminide, the main method's differed from the measured ones by a median 59%, with one sign wrong, and 5 of 14 elements' signs were wrong too. For equal times the compounds' differed by 57%, with no sign wrong. With the phonons' own scattering they differed by 39%, with no sign wrong, in the 14 that gave a value. Most of the measurements are of films or were read off figures, and three doubtful ones were left out. Other studies of three of our worst misses, which we looked for only afterwards, differ from those used by up to tenfold and lie nearer to ours, so these figures may overstate our errors up to twofold."], "members": [{"member": "PdSi (Pnma)", "note": "In r²SCAN its bands' parts of the mean Hall coefficient for equal paths nearly cancel, so unequal scattering could change even its sign.", "r²SCAN": -0.632, "PBEsol": -0.571, "LAK": -0.68, "HSE06": -0.797, "r²SCAN with spin–orbit coupling": -0.593}, {"member": "PdGe (Pnma)", "note": "For a field along at least one axis, the Hall coefficient's sign depends on the scattering. In r²SCAN its bands' parts of the mean Hall coefficient for equal paths nearly cancel, so unequal scattering could change even its sign.", "r²SCAN": -0.797, "PBEsol": -0.756, "LAK": -0.824, "HSE06": -0.936, "r²SCAN with spin–orbit coupling": -0.729}, {"member": "PdSn (Pnma)", "note": "For a field along at least one axis, the Hall coefficient's sign depends on the scattering.", "r²SCAN": -1.21, "PBEsol": -1.17, "LAK": -1.23, "HSE06": -1.38, "r²SCAN with spin–orbit coupling": -1.19}], "agreement": {"margin": 0.05, "all methods": {"on_each_member's_sign": {"agree": 3, "disagree": 0}, "on_each_pair's_order": {"agree": 3, "disagree": 0}}, "PBEsol against r²SCAN": {"on_each_member's_sign": {"agree": 3, "disagree": 0}, "on_each_pair's_order": {"agree": 3, "disagree": 0}, "mean_difference": 0.0473, "mean_absolute_difference_as_percent_of_the_mean_size": 5.4, "mean_absolute_difference_in_changes_between_members_as_percent_of_their_mean_size": 3.6}, "LAK against r²SCAN": {"on_each_member's_sign": {"agree": 3, "disagree": 0}, "on_each_pair's_order": {"agree": 3, "disagree": 0}, "mean_difference": -0.0317, "mean_absolute_difference_as_percent_of_the_mean_size": 3.6, "mean_absolute_difference_in_changes_between_members_as_percent_of_their_mean_size": 4.8}, "HSE06 against r²SCAN": {"on_each_member's_sign": {"agree": 3, "disagree": 0}, "on_each_pair's_order": {"agree": 3, "disagree": 0}, "mean_difference": -0.158, "mean_absolute_difference_as_percent_of_the_mean_size": 18.0, "mean_absolute_difference_in_changes_between_members_as_percent_of_their_mean_size": 5.4}, "r²SCAN with spin–orbit coupling against r²SCAN": {"on_each_member's_sign": {"agree": 3, "disagree": 0}, "on_each_pair's_order": {"agree": 3, "disagree": 0}, "mean_difference": 0.0423, "mean_absolute_difference_as_percent_of_the_mean_size": 4.8, "mean_absolute_difference_in_changes_between_members_as_percent_of_their_mean_size": 8.3}}}, {"quantity": "the mean weak-field Hall coefficient at 295 K, for the phonons' own scattering, in 1e-10 m³/C", "methods_and_checks": ["Plane-wave PAW DFT, on perfect crystals at zero pressure, some of which may really be disordered, or stable only at another pressure or temperature. The main method is r²SCAN. The linearised Boltzmann equation was solved at 295 K, at each functional's own 0 K lattice and without spin–orbit coupling, with harmonic phonons and their couplings from density-functional perturbation theory. It leaves out thermal expansion, anharmonicity, defects and all other scattering. The mean is a third of the Hall tensor's trace, and is negative for electrons. Our Hall coefficients missed their lab check, which was fixed beforehand for equal paths. In 15 nonmagnetic compounds at room temperature, two of them silicides and none an aluminide, the main method's differed from the measured ones by a median 59%, with one sign wrong, and 5 of 14 elements' signs were wrong too. For equal times the compounds' differed by 57%, with no sign wrong. With the phonons' own scattering they differed by 39%, with no sign wrong, in the 14 that gave a value. Most of the measurements are of films or were read off figures, and three doubtful ones were left out. Other studies of three of our worst misses, which we looked for only afterwards, differ from those used by up to tenfold and lie nearer to ours, so these figures may overstate our errors up to twofold."], "members": [{"member": "PdSi (Pnma)", "r²SCAN": -0.901}, {"member": "PdGe (Pnma)", "r²SCAN": -1.22}, {"member": "PdSn (Pnma)", "r²SCAN": -1.68}]}, {"quantity": "the transverse magnetoresistance at 295 K, in 10 T and for a path of 10 nm, in %", "methods_and_checks": ["Plane-wave PAW DFT, on perfect crystals at zero pressure, some of which may really be disordered, or stable only at another pressure or temperature. The main method is r²SCAN. Every method takes the main one's 0 K lattice. The transport is semiclassical, and the scattering isn't calculated: all states are assumed to have equal paths. It's a mean over three axes at right angles, and has no lab check."], "members": [{"member": "PdSi (Pnma)", "r²SCAN": 1.4, "PBEsol": 1.4, "LAK": 1.4, "HSE06": 1.4, "r²SCAN with spin–orbit coupling": 1.6}, {"member": "PdGe (Pnma)", "r²SCAN": 1.3, "PBEsol": 1.3, "LAK": 1.3, "HSE06": 1.3, "r²SCAN with spin–orbit coupling": 1.5}, {"member": "PdSn (Pnma)", "r²SCAN": 1.6, "PBEsol": 1.6, "LAK": 1.6, "HSE06": 1.6, "r²SCAN with spin–orbit coupling": 1.8}], "agreement": {"margin": 0.01, "all methods": {"on_each_member's_sign": {"agree": 3, "disagree": 0}, "on_each_pair's_order": {"agree": 3, "disagree": 0}}, "PBEsol against r²SCAN": {"on_each_member's_sign": {"agree": 3, "disagree": 0}, "on_each_pair's_order": {"agree": 3, "disagree": 0}, "mean_difference": 0.0, "mean_absolute_difference_as_percent_of_the_mean_size": 0.0, "mean_absolute_difference_in_changes_between_members_as_percent_of_their_mean_size": 0.0}, "LAK against r²SCAN": {"on_each_member's_sign": {"agree": 3, "disagree": 0}, "on_each_pair's_order": {"agree": 3, "disagree": 0}, "mean_difference": 0.0, "mean_absolute_difference_as_percent_of_the_mean_size": 0.0, "mean_absolute_difference_in_changes_between_members_as_percent_of_their_mean_size": 0.0}, "HSE06 against r²SCAN": {"on_each_member's_sign": {"agree": 3, "disagree": 0}, "on_each_pair's_order": {"agree": 3, "disagree": 0}, "mean_difference": 0.0, "mean_absolute_difference_as_percent_of_the_mean_size": 0.0, "mean_absolute_difference_in_changes_between_members_as_percent_of_their_mean_size": 0.0}, "r²SCAN with spin–orbit coupling against r²SCAN": {"on_each_member's_sign": {"agree": 3, "disagree": 0}, "on_each_pair's_order": {"agree": 3, "disagree": 0}, "mean_difference": 0.2, "mean_absolute_difference_as_percent_of_the_mean_size": 14.0, "mean_absolute_difference_in_changes_between_members_as_percent_of_their_mean_size": 0.0}}}]}